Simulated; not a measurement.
{"formula": "Ba2Ni2Ir", "space_group": "R-3m", "property": "optical response and colour of a metal", "method": {"name": "r²SCAN+rVV10", "program": "dft", "known_error": "In our tests on 21 metals, its reflectance near 633 nm missed the measured one by 4 percentage points in the median, but by 19 to 28 in copper, TiN and AuAl₂, and in an earlier test by 38 in VN."}, "notes": ["The spectrum is that of independent particles, without local fields or spin–orbit coupling. The free electrons' damping isn't calculated, but taken as 0.1 eV. The transitions between bands are smeared by 0.1 eV, and their lifetimes, which would smooth peaks and dips, are left out.", "A reflectance is a flat surface's at normal incidence, and the colour is that of its mirror reflection in daylight. They and ε are means over polarisations. The film is free-standing and has that mean ε, and the sunlight is AM1.5G. The sphere is far smaller than the wavelength, and a value for a range is a mean over photon energy. The dip is the lowest clear local minimum from 390 to 750 nm, and its place is only rough.", "Local fields would change ε most for light polarised perpendicular to its layers.", "The lowest plasmon is taken as the first energy at which ε₁ rises through zero with an ε₂ under 2, or under 5 if that zero is sharp. The strongest peak of energy loss can lie far higher."], "values": {"unscreened_plasma_energy_of_free_electrons_eV": 3.04, "least_unscreened_plasma_energy_over_polarisations_eV": 1.49, "polarisation_of_plasmon_and_onset": "across c", "lowest_plasmon_eV": 6.81, "interband_onset_eV": null, "reflectance_percent": {"450 nm": 50, "550 nm": 46, "633 nm": 46, "650 nm": 47}, "permittivity_at_633_nm": {"ε1": 0.26, "ε2": 11}, "dip_in_reflectance": {"wavelength_nm": 490, "reflectance_percent": 44}, "interband_ε2": {"0.5 eV": 23, "0.75 eV": 29, "1 eV": 18, "1.25 eV": 22, "1.5 eV": 19, "2 eV": 11, "3 eV": 9.8, "5 eV": 4.2}, "colour_CIELAB": {"L*": 74, "a*": 3, "b*": -3, "C*": 4}, "sunlight_absorbed_by_an_opaque_piece_percent": 50, "daylight_through_a_10_nm_film_percent": 37, "width_of_hyperbolic_range_eV": 0.07, "absorption_of_a_small_sphere_in_water_um2_per_um3": {"400 to 700 nm": 19, "700 to 1350 nm": 7.0}, "mean_interband_ε2_from_800_to_2500_nm": 22}, "structure": {"cell": {"a": 4.237, "c": 27.831}, "sites": [["Ba", "6c", 0, 0, 0.422], ["Ni", "6c", 0, 0, 0.3224], ["Ir", "3a", 0, 0, 0]], "relaxed_in": "r²SCAN+rVV10", "starting_structure": "a calculated one from the Alexandria database"}, "ground_state": {"method": "r²SCAN+rVV10", "program": "dft", "energy_above_hull_meV_per_atom": 4, "magnetic_order": "none"}, "notes_on_the_results": {"notes": ["The free electrons' plasma energy is 3.04 eV (3.6 across c and 1.5 along c). The plasmon is given for light polarised across c, where the crystal conducts best. That polarisation's ε₁ first rises through zero at 0.97 eV, but with an ε₂ of 20 that is too damped to count as a plasmon. The lowest zero that is sharp, or has little loss, is the plasmon at 6.81 eV. By axis, the lowest plasmons are: 6.81 eV (a zero at 0.97 eV is too damped) across c and 6.48 eV (a zero at 0.25 eV is too damped) along c.", "Up to 8 eV, the mean ε₂ of the transitions between bands has local peaks of 29 at 0.7 eV and 2.7 at 7.0 eV. For light polarised across c, the ε₂ of the transitions between bands is already over 1 at 0.3 eV, the lowest energy that is looked at, so no onset is given. A clear window, in which it stays under 1 just above the plasmon, is looked for only where the plasmon lies under 5 eV.", "At 633 nm, by axis, ε is −4.1 + 14i across c and 9.1 + 5.4i along c. Depending on the polarisation, it reflects 55% across c and 30% along c, a contrast of 25 points.", "The absorption of a small sphere of it in water has no strong, clear peak between 0.5 and 5 eV, but rises to 106 μm² per μm³ by 5 eV. The sphere's plasmon needs ε₁ near −3.5 and a small ε₂.", "From 0.33 eV to 0.40 eV the crystal is hyperbolic: ε₁ is negative for one polarisation and positive for another, and in both larger in size than ε₂. The loss matters least at 0.36 eV, where ε is −59 + 44i across c and 17 + 13i along c. Its lower end is set by the positive ε₁, and just beyond it ε is 12 + 13i along c. Its upper end is set by the negative ε₁, and just beyond it ε is −38 + 38i across c."]}, "run_times": {"this_property": ["r²SCAN+rVV10 single point with independent-particle optics (5 atoms, 400 k-points, 103 bands, k·p interpolation between the k-points): 56 s on 4 vCPUs (AMD EPYC)."]}}